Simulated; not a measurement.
{"formula": "Y2C", "space_group": "R-3m", "property": "electric field gradients and quadrupole couplings", "method": {"name": "r²SCAN+rVV10", "program": "dft", "known_error": "In our tests on 74 crystals, none a known magnet or with a U, 83 quadrupole couplings lay typically 10% from the measured ones, but small ones can be far off, and in four salts with nearly degenerate d orbitals Fe's Mössbauer splittings were mostly 1.6 to 3 times too large."}, "notes": ["The gradients are for atoms at rest. Vzz is the tensor's principal value of largest size.", "The gradients are those of the magnetic state, whose order, uneven filling of the orbitals or slight distortion can give a site a gradient or an asymmetry that the structure's symmetry forbids. Where it makes a site's atoms differ, the largest is given."], "caution": "Some of these results are doubtful; see the notes after them.", "structure": {"cell": {"a": 3.609, "c": 18.311}, "sites": [["Y", "6c", 0, 0, 0.2601], ["C", "3a", 0, 0, 0]], "relaxed_in": "r²SCAN+rVV10", "starting_structure": "a measured one from the Crystallography Open Database"}, "values": {"sites": {"Y": {"Vzz_1e21_V_per_m2": -1.41, "asymmetry": 0.0}, "C": {"Vzz_1e21_V_per_m2": 0.77, "asymmetry": 0.0, "Vzz_axis": "along c"}}}, "ground_state": {"method": "r²SCAN+rVV10", "program": "dft", "energy_above_hull_meV_per_atom": 0, "magnetic_order": "ferromagnetic"}, "notes_on_the_results": {"notes": ["By Löwdin's projections, C's p orbital along the axis of Vzz holds 1.15 electrons, and the two across it 1.18 each on average. These counts move charge from anions to cations, so they compare only between sites with like neighbours, and to about 0.03 electron. So small an imbalance says little about the gradient.", "At Y, a coarser mesh of k-points may change the gradient by up to a quarter, or by 0.04 × 10²¹ V/m² where it is small.", "The remaining notes are on the crystal's structure and ground state.", "Learned potentials relaxed some other structures of this formula and put them higher, and DFT didn't calculate them, so one may still be lower.", "DFT often gives a metal weak moments that the real one lacks, so this one's may not be real."]}, "run_times": {"this_property": ["r²SCAN+rVV10 single point with electric field gradients, 2 runs (3 atoms, spin-polarised): 20 s (6,250 k-points) and 48 s (16,384 k-points) on 16 vCPUs (Intel Xeon).", "r²SCAN+rVV10 single point (3 atoms, 2,916 k-points, spin-polarised): 16 s on 16 vCPUs (AMD EPYC).", "Together these used 22 vCPU-minutes."]}}